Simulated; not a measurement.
{"formula": "Zn2AsCl", "space_group": "I-42d", "property": "orbital make-up of the electronic states", "method": {"name": "r²SCAN, with Löwdin's projections of the states", "program": "our DFT code", "known_error": "In our tests on 61 crystals, our DFT code and VASP agreed within 0.05 eV on a centre and 1 point on a share nine times in ten, but another choice of orbitals often changes a share by 10 to 60% of itself, and typically moves a centre by 0.1 eV, or by 0.3 for an early metal's d and 0.7 for a metal's p."}, "notes": ["Our DFT code projects the states on free atoms' orbitals, made orthogonal by Löwdin's method, and our own script averages over energy, so counts and shares are approximate.", "A shell's centre is the mean energy of the middle 80% of its filled states, over all its element's atoms, and its marks are the means around their 10% and 90% points. Its count includes its share of the bonds, so a formally empty shell has one too.", "In our tests against measurement (in arXiv:1505.05245 and arXiv:2007.11150), r²SCAN put the d states of Zn and Cd 1.6 to 3.2 eV too high.", "Energies are from the valence-band top, and states are counted down to −17 eV. A shell may have gaps between its marks, so its centre is a mean and needn't be a level. Weight in a distant band can pull a mark far out, and the centre too.", "The shares of the highest filled and the lowest empty state are means over any states that are degenerate with them. Those within 0.3 eV can differ, since a flatter band nearby can outweigh that state.", "The remaining notes are on the crystal's structure and ground state.", "The gap in r²SCAN is typically 20 to 30% too narrow, by our tests."], "caution": "Some of these results are doubtful; see the notes after them.", "values": {"filled_shells": {"Zn 3d": {"electrons_per_atom": 10.0, "centre_eV": -6.31, "lower_mark_eV": -6.5, "upper_mark_eV": -5.8}, "As 4s": {"electrons_per_atom": 1.8, "centre_eV": -10.04, "lower_mark_eV": -10.6, "upper_mark_eV": -5.6}, "As 4p": {"electrons_per_atom": 4.7, "centre_eV": -1.51, "lower_mark_eV": -5.0, "upper_mark_eV": -0.2}, "Cl 3p": {"electrons_per_atom": 5.7, "centre_eV": -4.04, "lower_mark_eV": -5.7, "upper_mark_eV": -2.1}}, "shares_within_0.3_eV_of_the_valence_band_top_percent": {"As 4p": 81, "Cl 3p": 6, "Zn 3d": 5, "the rest": 8}, "shares_within_0.3_eV_of_the_conduction_band_bottom_percent": {"As 4s": 23, "As 4p": 5, "Cl 3p": 2, "Zn 3d": 1, "the rest": 70}, "shares_of_the_highest_filled_state_percent": {"As 4p": 77, "Cl 3p": 11, "Zn 3d": 5, "the rest": 8}, "shares_of_the_lowest_empty_state_percent": {"As 4s": 26, "the rest": 74}}, "structure": {"cell": {"a": 5.624, "c": 11.784}, "sites": [["Zn", "8d", 0.2109, 0.25, 0.125], ["As", "4a", 0, 0, 0], ["Cl", "4b", 0, 0, 0.5]], "relaxed_in": "r²SCAN", "starting_structure": "a calculated one from the Alexandria database"}, "ground_state": {"method": "r²SCAN", "program": "our DFT code", "energy_above_hull_meV_per_atom": 36, "magnetic_order": "none"}, "notes_on_the_results": {"notes": ["The rest of the states lies in shells that aren't named, such as most elements' outer s, or in no orbital, as between the atoms. At the conduction-band bottom it is so large that the named shells are a poor description. Most metals' empty p shells aren't projected on, so their neighbours' counts and shares take in part of that weight."]}, "run_times": {"this_property": ["Our DFT code, r²SCAN single point with density of states (8 atoms, 5×5×5 k-mesh, 11×11×11 k-mesh for the density of states): 28 s on 16 vCPUs (Intel Xeon)."]}}